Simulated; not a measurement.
{"formula": "KMgP3O9", "space_group": "P-6c2", "property": "point defect", "of": {"defect": "interstitial O"}, "method": {"name": "r²SCAN supercell at one k-point, searched from several starting structures in PBEsol, corrected for its size, and set against HSE06's band edges", "program": "VASP 6.6.1, with our DFT code for the band edges and the permittivity, and pydefect 0.10.1 for the correction", "known_error": "This sort of defect wasn't checked systematically, but donors' levels deeper than 0.1 eV were 0.4 eV from measured ones on average, and anion vacancies' 0.6 eV, and localised holes were up to 0.8 eV too deep; formation energies were 0.5 eV off for Schottky and Frenkel pairs, nearly all in halides, and a like calculation of neutral oxygen vacancies was 0.8 eV off."}, "notes": ["Charges from 0 to −2 were calculated, in a supercell of 84 atoms whose images lie 9.8 Å apart. There, at one mean-value k-point, away from Γ, VASP relaxed eleven defect structures with PBEsol, and then, with r²SCAN, the best at each charge that the defect held. A relaxation stops, often at its first step in the second functional, once it is predicted to gain under 4 meV more in the first or 8 meV in the second, and that gain is counted. One that runs out of steps may have up to 50 meV left. The size correction (after Kumagai and Oba) uses a static permittivity of 4.9 to 5.3 by axis.", "The remaining notes are on the crystal's structure and ground state.", "A real form can lie above another if it is made at high pressure or temperature. DFT can also misrank two forms, as r²SCAN puts rutile above anatase, and hcp Co above bcc.", "The gap in r²SCAN is typically 20 to 30% too narrow, by our tests."], "caution": "Some of these results are doubtful; see the notes after them.", "structure": {"cell": {"a": 6.623, "c": 9.822}, "sites": [["K", "2a", 0, 0, 0], ["Mg", "2c", "1/3", "2/3", 0], ["P", "6k", 0.4416, 0.049, 0.25], ["O", "6k", 0.4275, 0.2839, 0.25], ["O", "12l", 0.0741, 0.4115, 0.12]], "relaxed_in": "r²SCAN", "starting_structure": "a measured one from the Crystallography Open Database"}, "values": {"host_band_gap_eV": 7.01, "stable_charges": [0, -1, -2], "further_charges_may_be_stable": true, "transition_levels": [{"charges": "0/-1", "above_valence_band_eV": null, "below_conduction_band_eV": null}, {"charges": "-1/-2", "above_valence_band_eV": 3.77, "below_conduction_band_eV": 3.24, "kind": "hole localised at the defect"}], "formation_energy_with_fermi_level_at_valence_band_top_eV": {"0": 3.04, "-1": 4.94, "-2": 8.71}, "formation_energy_with_fermi_level_in_mid_gap_eV": 1.43, "growth_for_these_energies": {"favours_the_defect": "most", "chemical_potentials_from_elements_at_0_K_eV": {"O": -1.1}, "in_equilibrium_with": ["O₂ gas at 1000 K and 1 bar"]}, "opposite_growth": {"chemical_potentials_from_elements_at_0_K_eV": {"O": -3.27}, "in_equilibrium_with": ["elemental P", "solid KPO₃ from the Materials Project", "solid KMg₆(P₃O₁₀)(P₂O₇)₂ from the Materials Project"], "adds_to_formation_energy_eV": 2.18}, "unpaired_electrons": {"0": 0, "-1": 1, "-2": 0}, "capture_of_a_carrier": {"charge_before": -1, "captures": "electron", "zero_phonon_line_eV": 3.24, "relaxation_energy_eV": 1.6, "mean_phonon_energy_meV": 91, "huang_rhys_factor": 17.5, "classical_barrier_to_nonradiative_capture_eV": 0.42, "emission_peak_if_radiative_eV": 1.64, "emission_width_at_300_K_eV": 0.93}}, "ground_state": {"method": "r²SCAN", "program": "our DFT code", "energy_above_hull_meV_per_atom": 6, "magnetic_order": "none"}, "notes_on_the_results": {"notes": ["Aligned by the mean electrostatic potential, HSE06's valence-band top lies 0.86 eV below r²SCAN's, and its conduction-band bottom 0.36 eV above r²SCAN's, whose gap is 5.80 eV with the supercell's settings. Unless it is said below, a deep level stays put while those edges move, so its depth changes by that edge's shift.", "The level (0/−1) isn't settled, since if the localised hole comes out too deep, it comes out too near the valence band. The crossing (0/−2) doesn't depend on that, and lies 2.84 eV above the valence-band top. At the level (−1/−2) the hole is localised on a single O (one with 2 K and 1 P neighbours). Its energy is taken from the orbital that it empties, in the distorted cell with that orbital filled, since r²SCAN would spread it out, and moves with the valence-band top from r²SCAN to HSE06.", "At a charge of −2, it has 1 P at 1.50 Å, and one P atom has moved 1.1 Å towards it. At a charge of 0, it has 1 O at 1.48 Å and 1 P at 1.61 Å, and one O atom has moved 0.8 Å away from it. At a charge of −1 the defect has the localised hole. 73% of its orbital is on one O, with 22% in all on two more O nearby. The first O's bond to P, of 1.49 Å, lengthens by 0.07 Å, and its 2 bonds to K, of 2.93 Å, lengthen by between 0.27 and 0.31 Å.", "From its element at 0 K, whatever else that would form, it costs 1.10 eV less.", "At a charge of −1 the defect can capture an electron from the conduction-band bottom, which frees 3.24 eV. The atoms then move, by 2.6 amu^½ Å in mass-weighted distance, and give 1.60 eV to phonons, so the emission peaks at 1.64 eV. Of that relaxation, 0.68 eV is the correction for the cell's size, mostly for the ions' polarisation beyond it. The motion and its forces are only those within the cell. By the forces that set off that motion, the phonons' mean energy is 91 meV, and so the Huang–Rhys factor is 17. That makes the band 0.90 eV wide at half its height in the cold, and 0.93 eV at 300 K. The two states' parabolas cross 0.42 eV up, which is the classical barrier to capture without light. Any error in HSE06's gap passes into these energies. Stiff modes rule the phonons' mean energy, so the Huang–Rhys factor is a lower bound. The electron is taken from its band's edge, though by this method it first traps itself in this crystal, by 1.30 eV, which would lower the zero-phonon line by as much. In our tests in GaN, this method's emission peaks were 0.15 to 0.9 eV too low.", "No run was made at a positive charge, since the search stops where PBEsol shows no level of the defect's own for more holes, so such a state isn't ruled out.", "By this method a hole also traps itself in the perfect crystal, by 0.82 eV, so no more than the rest of its depth binds it to the defect.", "These numbers aren't settled, and are only for information. Counted from the valence-band top, the runs put the level (0/−1) at 1.90 eV.", "O₂ is taken as no richer than at 1000 K and 1 bar, and all else is at 0 K. With the Fermi level less than 2.66 eV below the conduction-band bottom its energy is below zero, so it would form until it had pushed the Fermi level back.", "The charge −1 may not be stable, since its hole moves with a band edge that may lie far beyond HSE06's. Only its likeliest places were calculated, so a lower one may have been missed. Only the nearest neighbours are listed, so longer bonds may be left out. HSE06 often makes so wide a gap too narrow, by a few tenths of an eV or, in the widest, by over 2 eV, so levels may lie further from one edge or both than is given, and one just inside the true gap may be missed. The edges' error also passes into the formation energies of charged states, and of those with a shallow or localised carrier.", "The remaining notes are on the crystal's structure and ground state.", "The crystal lies 6 meV per atom above another structure of this formula, one from our own calculations in space group R3."]}, "run_times": {"this_property": ["Our DFT code, r²SCAN single point (28 atoms, 48 k-points): 18 s on 4 vCPUs (AMD EPYC).", "Our DFT code, HSE06 single point with band energies (28 atoms, 18 k-points, bands at 1 k-point): 48 s on 16 vCPUs (AMD EPYC).", "Our DFT code, r²SCAN single point with band energies (28 atoms, 75 k-points, bands at 4 k-points): 18 s on 4 vCPUs (AMD EPYC).", "Our DFT code, r²SCAN DFPT Γ-point phonons, permittivity and Born charges with their ground state (28 atoms, 48 k-points, further k-points of its own for the field's response): 70 s on 16 vCPUs (AMD EPYC).", "pydefect, finite-size charge corrections, 15 runs: 2 to 3 s each on 4 vCPUs, summing to 35 s.", "Its runs, timed or not, include those on the perfect crystal, and any on an element, but not those behind its hull of competing phases."]}}